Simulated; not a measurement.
{"formula": "Mg2Pd8Si", "space_group": "Immm", "property": "optical response and colour of a metal", "method": {"name": "r²SCAN", "program": "dft", "known_error": "In our tests on 21 metals, its reflectance near 633 nm missed the measured one by 4 percentage points in the median, but by 19 to 28 in copper, TiN and AuAl₂, and in an earlier test by 38 in VN."}, "notes": ["The spectrum is that of independent particles, without local fields or spin–orbit coupling. The free electrons' damping isn't calculated, but taken as 0.1 eV. The transitions between bands are smeared by 0.1 eV, and their lifetimes, which would smooth peaks and dips, are left out.", "A reflectance is a flat surface's at normal incidence, and the colour is that of its mirror reflection in daylight. They and ε are means over polarisations. The film is free-standing and has that mean ε, and the sunlight is AM1.5G. The sphere is far smaller than the wavelength, and a value for a range is a mean over photon energy.", "The lowest plasmon is taken as the first energy at which ε₁ rises through zero with an ε₂ under 2, or under 5 if that zero is sharp."], "values": {"unscreened_plasma_energy_of_free_electrons_eV": 4.45, "least_unscreened_plasma_energy_over_polarisations_eV": 4.15, "polarisation_of_plasmon_and_onset": "along c", "lowest_plasmon_eV": null, "interband_onset_eV": null, "reflectance_percent": {"450 nm": 55, "550 nm": 61, "633 nm": 62, "650 nm": 62}, "permittivity_at_633_nm": {"ε1": -7.4, "ε2": 21}, "interband_ε2": {"0.5 eV": 69, "0.75 eV": 42, "1 eV": 37, "1.25 eV": 28, "1.5 eV": 27, "2 eV": 20, "3 eV": 9.8, "5 eV": 5.0}, "plasmonic_quality_−ε1/ε2_at_633_nm": 0.35, "colour_CIELAB": {"L*": 82, "a*": -1, "b*": 5, "C*": 6}, "sunlight_absorbed_by_an_opaque_piece_percent": 37, "daylight_through_a_10_nm_film_percent": 25, "width_of_hyperbolic_range_eV": 0.0, "absorption_of_a_small_sphere_in_water_um2_per_um3": {"400 to 700 nm": 20, "700 to 1350 nm": 4.9}, "mean_interband_ε2_from_800_to_2500_nm": 37}, "structure": {"cell": {"a": 4.44, "b": 5.694, "c": 13.321}, "sites": [["Mg", "4i", 0, 0, 0.1902], ["Pd", "4g", 0, 0.2487, 0], ["Pd", "4j", 0.5, 0, 0.318], ["Pd", "8l", 0, 0.2605, 0.3661], ["Si", "2c", 0.5, 0.5, 0]], "relaxed_in": "r²SCAN", "starting_structure": "a calculated one from the Alexandria database"}, "ground_state": {"method": "r²SCAN", "program": "dft", "energy_above_hull_meV_per_atom": 48, "magnetic_order": "none"}, "notes_on_the_results": {"notes": ["The free electrons' plasma energy is 4.45 eV (4.1 along a, 4.4 along b and 4.8 along c). The plasmon is given for light polarised along c, where the crystal conducts best. That polarisation's ε₁ first rises through zero at 6.60 eV, but with an ε₂ of 2.9 that is too damped to count as a plasmon. With such a loss a zero counts only if its width is under a fifth of its energy, and this one's width is 2.81 eV. That polarisation has no plasmon up to 24 eV.", "For light polarised along c, the ε₂ of the transitions between bands is already over 1 at 0.3 eV, the lowest energy that is looked at, so no onset is given.", "At 633 nm, depending on the polarisation, it reflects 61% along a, 64% along b and 61% along c, a contrast of 3 points.", "The absorption of a small sphere of it in water has no strong, clear peak between 0.5 and 5 eV, but rises to 87 μm² per μm³ by 5 eV. The sphere's plasmon needs ε₁ near −3.5 and a small ε₂.", "From 6.26 eV to 6.59 eV, ε₁ is negative for one polarisation and positive for another, and that is the widest of several such stretches. But to count as hyperbolic it has to be larger in size than ε₂ in both, and no such range is 0.05 eV wide. Within that stretch it comes nearest at 6.46 eV, where ε is −0.02 + 3.1i along a, 0.36 + 3.2i along b and −0.33 + 2.9i along c."]}, "run_times": {"this_property": ["r²SCAN single point with independent-particle optics (11 atoms, 432 k-points, 177 bands, k·p interpolation between the k-points): 3.5 min on 4 vCPUs (AMD EPYC)."]}}